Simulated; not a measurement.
{"formula": "HoN", "space_group": "Fm-3m", "property": "band gap under pressure", "method": {"name": "r²SCAN, from cells of slightly less and more volume with the shape and atoms relaxed, at 0 K", "program": "our DFT code", "known_error": "In our tests of r²SCAN on nine mostly stiff crystals without moments, the gap's dE/d ln V was on average 1.0 eV from the measured one and its dE/dP 7 meV per GPa, though a soft crystal's error per GPa can be many times that; none of those tests used our PAW files with 4f in the core."}, "notes": ["With 4f held in the core, the band edges are those of the other electrons, and the real crystal may have a 4f level between them.", "The remaining notes are on the crystal's structure and ground state.", "Ho is calculated as trivalent, with its 4f electrons held in the core, so their moment and levels are left out. Its PAW file is pslibrary's, regenerated with an added f projector that was set by agreement with VASP."], "caution": "The crystal's structure or ground state is in some doubt; see the notes after the results.", "values": {"gap_slope_with_pressure_meV_per_GPa": -12.4, "gap_slope_with_log_volume_eV": 2.23, "least_direct_gap_slope_with_log_volume_eV": 3.08, "hydrostatic_bulk_modulus_GPa": 180}, "structure": {"cell": {"a": 4.852}, "sites": [["Ho", "4a", 0, 0, 0], ["N", "4b", 0.5, 0.5, 0.5]], "relaxed_in": "r²SCAN", "starting_structure": "a measured one from the Crystallography Open Database"}, "ground_state": {"method": "r²SCAN", "program": "our DFT code", "energy_above_hull_meV_per_atom": 0, "band_gap_eV": 0.41, "magnetic_order_without_4f_moments": "none"}, "notes_on_the_results": {"notes": ["With 2% less and more volume (steps of 0.02 in ln V), and the shape and atoms relaxed, the pressure changes by +3.75 and −3.45 GPa, which is a bulk modulus of 180 GPa.", "The r²SCAN gap changes by −46 meV when squeezed and by +43 meV when stretched, so dE/d ln V is 2.23 eV and dE/dP is −12.4 meV per GPa.", "The least direct gap changes by −63 meV when squeezed and by +60 meV when stretched, so its dE/d ln V is 3.08 eV and its dE/dP is −17.1 meV per GPa.", "The remaining notes are on the crystal's structure and ground state.", "In r²SCAN, a gap as narrow as this crystal's is often half the real one, or less."]}, "run_times": {"this_property": ["Our DFT code, r²SCAN relaxation in a fixed cell, 3 runs (2 atoms, 11×11×11 k-mesh, 1 step): 4 to 6 s each on 4 vCPUs (AMD EPYC), summing to 16 s.", "Our DFT code, r²SCAN single point with band energies, 3 runs (2 atoms, 9×9×9 k-mesh, bands at 48 k-points): 5 s each on 4 vCPUs (AMD EPYC), summing to 15 s.", "Together these used 2.1 vCPU-minutes."]}}